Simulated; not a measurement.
{"formula": "YTiO3", "space_group": "Pnma", "property": "relaxed structure and ground state", "method": {"name": "rVV10", "program": "VASP 6.6.1", "in_general": "The crystal is relaxed with density functional theory in VASP, a plane-wave PAW code, using rVV10, a nonlocal van der Waals functional, with spin. DFT starts from a learned potential's guess (PET-MAD or PET-OMat) where that lies near the starting structure, and from the starting structure too where the guess goes far. A few collinear magnetic orders are tried wherever a moment survives, and the relaxation keeps the starting symmetry unless such an order lowers it. All this is at 0 K, for perfectly ordered crystals, without zero-point energy, spin–orbit coupling or a Hubbard U. VASP gives the energies, forces and stresses, and our own optimiser moves the atoms and the cell, with the stress corrected for the finite cutoff.", "caveats": ["The ground state's runs didn't search the filling of the open d or f shell, so a state of lower energy, perhaps with a gap, may have been missed."]}, "caution": "Some of these results are doubtful; see the notes after them.", "values": {"volume_Å3_per_atom": 11.82, "density_g_per_cm3": 5.19, "formation_energy_eV_per_atom": -3.433, "band_gap_eV": 0.0, "magnetic_order": "ferromagnetic", "net_spin_moment_μB_per_formula_unit": 1.0, "largest_atomic_spin_moment_μB": 0.64}, "structure": {"cell": {"a": 5.733, "b": 7.704, "c": 5.355}, "sites": [["Y", "4c", 0.0697, 0.25, 0.4774], ["Ti", "4a", 0, 0, 0], ["O", "4c", 0.4532, 0.25, 0.6217], ["O", "8d", 0.1974, 0.5579, 0.6898]], "relaxed_in": "rVV10", "starting_structure": "a measured one from the Crystallography Open Database", "before_relaxation": {"space_group": "Pnma", "cell": {"a": 5.689, "b": 7.609, "c": 5.335}, "sites": [["Y", "4c", 0.0734, 0.25, 0.4789], ["Ti", "4a", 0, 0, 0], ["O", "4c", 0.4575, 0.25, 0.6209], ["O", "8d", 0.1906, 0.5582, 0.6903]]}}, "measured": ["Measured at 293 K: a = 5.689 Å, b = 7.609 Å and c = 5.335 Å (Hester et al., Acta Crystallographica B, 1997; COD 2101923). The relaxed volume is 2.4% larger. In the measured cell, the relaxed fractional coordinates put every atom within 0.04 Å of its measured place."], "notes_on_the_results": {"notes": ["Relaxed YTiO₃: space group Pnma, 20 atoms in the primitive cell, 11.82 Å³ per atom, 5.19 g/cm³", "Neighbours: Y has 8 O at 2.25 to 2.73 Å [1 more O at 3.28 Å]. Ti has 6 O (2 at 2.05 and 4 at 2.06 Å) [TiO₆ octahedron, angles 86 to 94°]. O1 has 2 Ti at 2.05 Å and 2 Y at 2.25 and 2.33 Å. O2 has 2 Ti at 2.06 Å (145° apart) and 3 Y (1 at 2.31, 1 at 2.52 and 1 at 2.73 Å). The shortest Y–Ti distance is 3.13 Å, Y–Y 3.76 Å and Ti–Ti 3.85 Å.", "Formation energy: −3.433 eV per atom, from hcp Y (space group P6_3/mmc), hcp Ti (space group P6_3/mmc) and O₂ molecules.", "Magnetism: undecided, since the lowest states are too close to rank with confidence. One has opposed spins and no net moment, and the results here are for another, which is ferromagnetic, with a net moment of 1.00 μB per formula unit (μ₀M = 0.197 T). The pairs that O bridges at over 140° are Ti–O–Ti at 3.92 Å (145°). The moments within atomic spheres, whose radii are about 0.4 of each atom's shortest bond and so grow with it, are Ti 0.64 μB.", "This is the lowest state found from 19 collinear starts. On the structure relaxed from parallel spins, rougher runs with fewer k-points give the states these energies in meV per Ti, by the share of Ti–Ti pairs that are opposed: parallel, 0; half at 3.85 Å, none at 3.92 Å and none at 5.35 Å, +3.7; none at 3.85 Å, 1/4 at 3.92 Å and half at 5.35 Å, +12.4; all at 3.85 Å, none at 3.92 Å and none at 5.35 Å, +15.0; half at 3.85 Å, all at 3.92 Å and none at 5.35 Å (0.3 μB on Ti), +60. With each relaxed and with the full k-points, the best other state of short period lies 10.3 meV per Ti higher. An order that turns over less often, as with two layers up and two down, or unevenly, as with one spin in four, lies closer to parallel spins, at +3.9 meV per Ti with the full k-points, but isn't counted as the best other state. The list leaves out further states, from +27 up.", "Band gap (rVV10): none, as the valence and conduction bands overlap, by at least 0.34 eV. The density of states at the Fermi level, averaged over about 0.1 eV, is 0.28 per eV per atom. Its spin polarisation is 100%, in favour of the majority spin. It is a half-metal: the minority spin has a gap of 3.84 eV, with the Fermi level 3.68 eV above the gap's lower edge."]}, "run_times": {"this_calculation": ["VASP, rVV10 single point, 27 runs: from 2.7 min (20 atoms, 72 k-points, light settings) to 9.6 h (80 atoms, 16 k-points, spin-polarised, light settings) on 32 vCPUs, summing to 26 h.", "The learned potential PET-OMat, finite-difference Hessian to precondition DFT's relaxation, 4 runs: from 8 s (20 atoms) to 12 s (40 atoms) on 4 vCPUs (AMD EPYC), summing to 42 s.", "VASP, rVV10 relaxation, 3 runs (spin-polarised): from 78 min (20 atoms, 90 k-points, 12 steps) to 8.8 h (40 atoms, 50 k-points, 18 steps) on 32 vCPUs, summing to 12 h.", "VASP, rVV10 relaxation, unfinished (40 atoms, 54 k-points, spin-polarised): 10 h on 32 vCPUs (AMD EPYC).", "VASP, rVV10 single point with band energies (20 atoms, 192 k-points, bands at 466 k-points, spin-polarised): 36 min on 32 vCPUs (Intel Xeon).", "Together these used 1556 vCPU-hours."]}}